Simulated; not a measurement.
{"formula": "Ga3AlN4", "space_group": "Cm", "property": "effective masses", "method": {"name": "r²SCAN without spin–orbit coupling or phonons, as the bare bands' conductivity masses, averaged over each edge's carriers at 300 K", "program": "The DFT code and BoltzTraP2 26.3.1", "known_error": "In our tests against HSE06 with spin–orbit coupling, r²SCAN's mean masses were 8% off for the electrons of 12 semiconductors and 13% off for the holes of nine, which were mostly too light."}, "notes": ["A carrier's mass is the harmonic mean over directions.", "The distance to the next band is the least at one k-point, among the states within 0.1 eV of the edge.", "The remaining notes are on the crystal's structure and ground state.", "The gap in r²SCAN is typically 20 to 30% too narrow, by our tests."], "structure": {"cell": {"a": 11.647, "b": 3.164, "c": 5.477, "beta": 118.05}, "sites": [["Ga", "2a", 0, 0, 0], ["Ga", "2a", 0.2487, 0, 0.5817], ["Ga", "2a", 0.498, 0, 0.4964], ["Al", "2a", 0.7482, 0, 0.0808], ["N", "2a", 0.1908, 0, 0.1837], ["N", "2a", 0.4379, 0, 0.7712], ["N", "2a", 0.6879, 0, 0.6937], ["N", "2a", 0.9332, 0, 0.2651]], "relaxed_in": "r²SCAN", "starting_structure": "an ordered model of a disordered alloy, made by putting other elements into a structure from the Materials Project or the Crystallography Open Database and relaxing it with the learned potential PET-OMat"}, "values": {"electron_mass_mₑ": 0.23, "electron_masses_by_direction_mₑ": {"at 7° from the normal to the bc plane": 0.22, "along b": 0.23, "at 7° from c": 0.24}, "electron_density_of_states_mass_mₑ": 0.22, "effective_density_of_conduction_states_at_300_K_per_cm3": 2.6e+18, "conduction_bottom_at": "Γ", "distance_to_the_next_conduction_band_eV": 1.94, "hole_mass_mₑ": 1.7, "hole_masses_by_direction_mₑ": {"along b": 1.4, "at 9° from the normal to the ab plane": 1.8, "at 9° from a": 2.0}, "hole_density_of_states_mass_mₑ": 2.2, "effective_density_of_valence_states_at_300_K_per_cm3": 8.4e+19, "valence_top_at": "Γ", "distance_to_the_next_valence_band_eV": 0.01}, "ground_state": {"method": "r²SCAN", "program": "dft", "energy_above_hull_meV_per_atom": 4, "magnetic_order": "none"}, "run_times": {"this_property": ["r²SCAN single point with band energies, 3 runs (8 atoms, 120 k-points): from 8 s (bands at 261 k-points) to 22 s (bands at 274 k-points) on 4 vCPUs (AMD EPYC), summing to 40 s.", "r²SCAN single point with band energies, 2 runs (8 atoms, 120 k-points, bands at 320 k-points): 7 to 8 s each on 16 vCPUs (AMD EPYC).", "BoltzTraP2, band interpolation and Boltzmann transport (8 atoms, 4 bands, 691 irreducible k-points): 11 s on 4 vCPUs (AMD EPYC).", "Together these used 7.4 vCPU-minutes."]}}